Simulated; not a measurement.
{"formula": "Pd3InSn2", "space_group": "P2_1/m", "property": "Bader charges", "method": {"name": "r²SCAN, with Bader's analysis of the density", "program": "our DFT code", "known_error": "In our tests on over 100 crystals, our DFT code's and VASP's mean charges of an element differed by 0.01 e in the median, and by about 0.3 e at most, in perchlorates, where our DFT code's match a calculation with all the electrons."}, "notes": ["Sites are numbered by element in the order of the structure's list, and are given only where an element's atoms differ by 0.05 e or more.", "A Bader charge is not an oxidation state: in a salt it's usually smaller, and in an alloy it also counts how the atoms share the space.", "Our own script averages the atoms' charges, and gives any maximum of the density on a bond between two like atoms of a non-metal or metalloid to those atoms.", "Electrons between the atoms, as in an electride, count as an atom's unless the density has a maximum there.", "The values leave out spin–orbit coupling."], "structure": {"cell": {"a": 7.461, "b": 4.313, "c": 7.731, "beta": 108.77}, "sites": [["Pd", "2e", 0.1176, 0.25, 0.1227], ["Pd", "2e", 0.2437, 0.25, 0.4984], ["Pd", "2e", 0.3679, 0.25, 0.8744], ["In", "2e", 0.5283, 0.25, 0.3338], ["Sn", "2e", 0.7406, 0.25, 0.9856], ["Sn", "2e", 0.9752, 0.25, 0.6766]], "relaxed_in": "r²SCAN", "starting_structure": "a calculated one from the Alexandria database"}, "values": {"mean_charges_e": {"Pd": -0.61, "In": 0.62, "Sn": 0.61}, "charges_of_unlike_sites_e": {"Sn1": 0.63, "Sn2": 0.58}, "mean_basin_volumes_Å3": {"Pd": 19.4, "In": 20.1, "Sn": 19.8}}, "ground_state": {"method": "r²SCAN", "program": "our DFT code", "energy_above_hull_meV_per_atom": 75, "magnetic_order": "none"}, "notes_on_the_results": {"notes": ["The remaining notes are on the crystal's structure and ground state.", "Another structure of this formula, one from Alexandria in space group Cmcm, lies 40 meV per atom below the crystal."]}, "run_times": {"this_property": ["Our DFT code, r²SCAN single point with Bader charges (12 atoms, 384 k-points): 14 s on 16 vCPUs (AMD EPYC)."]}}